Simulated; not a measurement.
{"formula": "Y5Sc4Ir4", "space_group": "I4/m", "property": "relaxed structure and formation energy", "method": {"name": "r²SCAN", "program": "dft", "known_error": "On alloys and other crystals with few anions or none in our tests, it missed measured formation enthalpies by 0.05 eV per atom and volumes by 1.5% on average. Its competing phases and elements may have used any of our builds. Put on one zero, their energies agreed within 0.13 meV per atom in nine of ten, but about one magnetic run in fifty ended in another state."}, "notes": ["A learned potential took the relaxation's first steps, and DFT finished it. No distortion of lower symmetry was looked for, except any that an order of spins or orbitals brings, so the crystal may be unstable against one.", "The values with spin–orbit coupling rest on a further run, with no atom moved. All the others leave it out.", "The hull is built from a list of measured and predicted phases of these elements, in the same method. Most of those were relaxed by a learned potential and then loosely by DFT, which in a few left the potential's cell as it was.", "In our tests the cohesive energies of 22 transition metals missed by 0.4 eV per atom on average, and a compound carries its elements' errors in proportion.", "The states at the Fermi level are averaged over about 0.1 eV.", "A label such as Y1 counts that element's sites, in the structure's order.", "The formation energy is relative to hcp Y (ferromagnetic in r²SCAN, unlike the real metal; the moments lower that metal by about 40 meV per Y atom), hcp Sc (ferromagnetic in r²SCAN, unlike the real metal; the moments lower that metal by about 40 meV per Sc atom) and fcc Ir.", "Our list of phases has no other structure of this formula, so none was compared."], "structure": {"cell": {"a": 11.862, "c": 4.196}, "sites": [["Y", "2a", 0, 0, 0], ["Y", "8h", 0.3093, 0.3701, 0], ["Sc", "8h", 0.1086, 0.5945, 0], ["Ir", "8h", 0.0724, 0.2557, 0]], "relaxed_in": "r²SCAN", "before_relaxation": {"source": "a calculated one from the Alexandria database", "space_group": "I4/m", "cell": {"a": 11.814, "c": 4.257}, "sites": [["Y", "2a", 0, 0, 0], ["Y", "8h", 0.3082, 0.3712, 0], ["Sc", "8h", 0.1085, 0.5936, 0], ["Ir", "8h", 0.0718, 0.255, 0]]}}, "values": {"formation_energy_eV_per_atom": -0.712, "energy_above_hull_meV_per_atom": 70, "cohesive_energy_eV_per_atom": 5.73, "band_gap_eV": 0.0, "states_at_fermi_level_per_eV_per_atom": 1.07, "unenhanced_sommerfeld_coefficient_mJ_per_K2_per_mol_of_atoms": 2.51, "density_g_per_cm3": 7.84, "volume_Å3_per_atom": 22.71, "magnetic_order": "none", "formation_energy_with_spin_orbit_eV_per_atom": -0.708, "band_gap_with_spin_orbit_eV": 0.0, "states_at_fermi_level_with_spin_orbit_per_eV_per_atom": 0.96, "dimensions_of_bonding": 3, "is_polar": false, "nearest_neighbours_Å": {"Sc–Ir": 2.66, "Y–Ir": 2.93}, "neighbours": {"Y1": "4 Ir at 3.15 Å and 8 Y at 3.45 Å [distorted cuboctahedron]", "Y2": "5 Ir (2 at 2.93, 1 at 3.12 and 2 at 3.28 Å), 4 Sc (3 at 3.31 and 1 at 3.57 Å) and 2 Y at 3.45 Å", "Sc": "3 Ir (2 at 2.66 and 1 at 2.79 Å), 5 Sc (4 at 3.20 and 1 at 3.42 Å) and 4 Y (3 at 3.31 and 1 at 3.57 Å)", "Ir": "3 Sc (2 at 2.66 and 1 at 2.79 Å) and 6 Y at 2.93 to 3.28 Å"}, "lowest_mixture_of_other_formulas": [{"formula": "YScIr", "space_group": "Pnma", "share_of_atoms": 0.532, "formation_energy_eV_per_atom": -0.846, "structure_is_by_analogy": true}, {"formula": "Y5Ir2", "space_group": "C2/c", "share_of_atoms": 0.29, "formation_energy_eV_per_atom": -0.685, "structure_is_from": "the Materials Project"}, {"formula": "Sc11Ir4", "space_group": "Fm-3m", "share_of_atoms": 0.177, "formation_energy_eV_per_atom": -0.746, "structure_is_from": "the Materials Project"}], "energy_above_that_mixture_meV_per_atom": 70}, "notes_on_the_results": {"notes": ["No lower state came from starting with parallel or opposed spins. The first, coarse run had moments, which died in the relaxation."]}, "run_times": {"relaxation_and_ground_state": ["The learned potential PET-MAD, first guess at the structure, which DFT may not use (13 atoms): 10 s on 4 vCPUs (Intel Xeon).", "r²SCAN single point, 4 runs (13 atoms): from 11 s (135 k-points, light settings) to 26 s (48 k-points, spin-polarised) on 4 vCPUs, summing to 66 s.", "r²SCAN single point, 18 runs: from 7 s (13 atoms, 135 k-points, spin-polarised, light settings) to 1.9 min (26 atoms, 96 k-points, spin-polarised, light settings) on 16 vCPUs (AMD EPYC), summing to 5.3 min.", "r²SCAN relaxation, 2 runs (13 atoms, 160 k-points, spin-polarised): 34 s (7 steps) and 35 s (8 steps) on 16 vCPUs (AMD EPYC).", "r²SCAN single point with band energies (13 atoms, 160 k-points, bands at 114 k-points): 17 s on 16 vCPUs (AMD EPYC).", "r²SCAN single point with density of states (13 atoms, 81 k-points, 648-point k-mesh for the density of states): 10 s on 16 vCPUs (AMD EPYC).", "r²SCAN+SOC single point with density of states (13 atoms, 81 k-points, 648-point k-mesh for the density of states): 33 s on 16 vCPUs (AMD EPYC).", "Together these used 2.1 vCPU-hours."]}}